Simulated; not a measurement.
{"formula": "Y2Sc3Ni2", "space_group": "C2/m", "property": "relaxed structure and formation energy", "method": {"name": "r²SCAN", "program": "dft", "known_error": "On alloys and other crystals with few anions or none in our tests, it missed measured formation enthalpies by 0.05 eV per atom and volumes by 1.5% on average. Its competing phases and elements may have used any of our builds. Put on one zero, their energies agreed within 0.13 meV per atom in nine of ten, but about one magnetic run in fifty ended in another state."}, "notes": ["A learned potential took the relaxation's first steps, and DFT finished it. No distortion of lower symmetry was looked for, except any that an order of spins or orbitals brings, so the crystal may be unstable against one.", "The hull is built from a list of measured and predicted phases of these elements, in the same method. Most of those were relaxed by a learned potential and then loosely by DFT, which in a few left the potential's cell as it was.", "In our tests the cohesive energies of 22 transition metals missed by 0.4 eV per atom on average, and a compound carries its elements' errors in proportion.", "The states at the Fermi level are averaged over about 0.1 eV.", "A label such as Sc1 counts that element's sites, in the structure's order.", "The formation energy is relative to hcp Y (ferromagnetic in r²SCAN, unlike the real metal; the moments lower that metal by about 40 meV per Y atom), hcp Sc (ferromagnetic in r²SCAN, unlike the real metal; the moments lower that metal by about 40 meV per Sc atom) and ferromagnetic fcc Ni.", "Our list of phases has no other structure of this formula, so none was compared.", "r²SCAN can give a metal moments that are too large, or that the real one lacks, and can choose the wrong order."], "caution": "Some of these results are doubtful; see the notes after them.", "values": {"formation_energy_eV_per_atom": -0.239, "energy_above_hull_meV_per_atom": 39, "cohesive_energy_eV_per_atom": 4.47, "band_gap_eV": 0.0, "states_at_fermi_level_per_eV_per_atom": 1.05, "unenhanced_sommerfeld_coefficient_mJ_per_K2_per_mol_of_atoms": 2.49, "density_g_per_cm3": 4.6, "volume_Å3_per_atom": 22.18, "magnetic_order": "antiferromagnetic", "kind_of_order_is_decided_in_this_method": false, "net_moment_μB_per_formula_unit": 0.0, "dimensions_of_bonding": 3, "is_polar": false, "nearest_neighbours_Å": {"Sc–Ni": 2.58, "Y–Ni": 2.81}, "neighbours": {"Y": "2 Ni at 2.81 Å (76° apart), 4 Y (2 at 3.46 and 2 at 3.59 Å) and 7 Sc (4 at 3.46, 2 at 3.48 and 1 at 3.57 Å)", "Sc1": "4 Ni at 2.72 Å, 4 Sc (2 at 3.32 and 2 at 3.46 Å) and 6 Y (4 at 3.48 and 2 at 3.57 Å)", "Sc2": "3 Ni (2 at 2.58 and 1 at 2.87 Å), 6 Sc at 3.23 to 3.49 Å and 4 Y at 3.46 Å", "Ni": "5 Sc (2 at 2.58, 2 at 2.72 and 1 at 2.87 Å) and 2 Y at 2.81 Å"}, "shortest_distances_of_other_pairs_Å": {"Ni–Ni": 3.46}, "lowest_mixture_of_other_formulas": [{"formula": "Sc2Ni", "space_group": "Pnma", "share_of_atoms": 0.429, "formation_energy_eV_per_atom": -0.337, "structure_is_by_analogy": true}, {"formula": "ScNi", "space_group": "Pm-3m", "share_of_atoms": 0.286, "formation_energy_eV_per_atom": -0.466, "structure_is_from": "the Materials Project"}, {"formula": "Y", "share_of_atoms": 0.286}], "energy_above_that_mixture_meV_per_atom": 39}, "structure": {"cell": {"a": 11.649, "b": 3.455, "c": 8.559, "beta": 115.63}, "sites": [["Y", "4i", 0.3399, 0, 0.1997], ["Sc", "2a", 0, 0, 0], ["Sc", "4i", 0.1202, 0, 0.4296], ["Ni", "4i", 0.3364, 0, 0.7621]], "relaxed_in": "r²SCAN", "before_relaxation": {"source": "a calculated one from the Alexandria database", "space_group": "C2/m", "cell": {"a": 11.592, "b": 3.473, "c": 8.544, "beta": 115.76}, "sites": [["Y", "4i", 0.3415, 0, 0.1978], ["Sc", "2a", 0, 0, 0], ["Sc", "4i", 0.1185, 0, 0.4321], ["Ni", "4i", 0.3362, 0, 0.7639]]}}, "notes_on_the_results": {"notes": ["The relaxed crystal is itself among the listed phases, one from Alexandria.", "The magnetic order is undecided, since the lowest states are too close to rank with confidence.", "In its magnetic order, a distortion shifts atoms by up to 0.05 Å, which is averaged out in the structure that is given."]}, "run_times": {"relaxation_and_ground_state": ["The learned potential PET-OMat, first guess at the structure, which DFT may not use (7 atoms): 10 s on 4 vCPUs (AMD EPYC).", "r²SCAN single point, 2 runs (7 atoms): 12 s (288 k-points, light settings) and 17 s (81 k-points, spin-polarised) on 4 vCPUs (AMD EPYC).", "r²SCAN single point, 18 runs (spin-polarised): from 10 s (7 atoms, 288 k-points, light settings) to 74 s (28 atoms, 72 k-points, light settings) on 16 vCPUs (AMD EPYC), summing to 9.3 min.", "r²SCAN relaxation, 4 runs (spin-polarised): from 33 s (7 atoms, 288 k-points, 7 steps) to 2.0 min (28 atoms, 72 k-points, 7 steps) on 16 vCPUs (AMD EPYC), summing to 5.9 min.", "r²SCAN single point with band energies (28 atoms, 200 k-points, bands at 127 k-points, spin-polarised): 2.9 min on 16 vCPUs (AMD EPYC).", "Together these used 4.9 vCPU-hours."]}}